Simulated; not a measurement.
{"series": "H between the atoms in Al2O3, at each charge, as a scatterer of heat", "what_changes": "the charge", "about": "These values are gathered from the members' own records, and the series may have further members that aren't given here. A pair of members is compared in the methods that have both. The methods disagree on it if two put it in opposite orders, each by more than any stated margin, and it's otherwise too close to tell if one is within that margin. Signs are counted likewise. A percentage is null where the mean size is within the margin. Agreement between methods doesn't show that they're right.", "quantities": [{"quantity": "the thermal resistivity that 1e20 defects per cm³ add at 300 K, in m K/kW", "methods_and_checks": ["Each value is from VASP's force constants in that method, our T-matrix for one defect, and phono3py's Boltzmann equation, with our own sum over the three lowest branches. HSE06 and PBEsol take part of their force constants from r²SCAN, so the three aren't independent. Scattering by free carriers is left out, and for dopants that give them the measured added resistivity is typically four times r²SCAN's. For other impurities r²SCAN's is typically off by a factor of 1.6, either way. Both missed our pass mark of 1.5. Defects nearly always lower the conductivity, so the tally of signs says little here."], "members": [{"member": "a charge of +1", "r²SCAN": 2.23, "HSE06": 2.25, "PBEsol": 2.3}, {"member": "a charge of −1", "r²SCAN": 4.35, "HSE06": 4.35, "PBEsol": 4.06}], "agreement": {"all methods": {"on_each_member's_sign": {"agree": 2, "disagree": 0}, "on_each_pair's_order": {"agree": 1, "disagree": 0}}, "HSE06 against r²SCAN": {"on_each_member's_sign": {"agree": 2, "disagree": 0}, "on_each_pair's_order": {"agree": 1, "disagree": 0}, "mean_difference": 0.01, "mean_absolute_difference_as_percent_of_the_mean_size": 0.3, "mean_absolute_difference_in_changes_between_members_as_percent_of_their_mean_size": 0.9}, "PBEsol against r²SCAN": {"on_each_member's_sign": {"agree": 2, "disagree": 0}, "on_each_pair's_order": {"agree": 1, "disagree": 0}, "mean_difference": -0.11, "mean_absolute_difference_as_percent_of_the_mean_size": 5.5, "mean_absolute_difference_in_changes_between_members_as_percent_of_their_mean_size": 17.0}}}, {"quantity": "the fall in the conductivity, as a mean over directions, at 300 K with 1e20 defects per cm³, in per cent", "methods_and_checks": ["Each value is from VASP's force constants in that method, our T-matrix for one defect, and phono3py's Boltzmann equation, with our own sum over the three lowest branches. HSE06 and PBEsol take part of their force constants from r²SCAN, so the three aren't independent. Scattering by free carriers is left out, and for dopants that give them the measured added resistivity is typically four times r²SCAN's. For other impurities r²SCAN's is typically off by a factor of 1.6, either way. Both missed our pass mark of 1.5. Defects nearly always lower the conductivity, so the tally of signs says little here."], "members": [{"member": "a charge of +1", "r²SCAN": 8.0, "HSE06": 7.6, "PBEsol": 7.6}, {"member": "a charge of −1", "r²SCAN": 14.4, "HSE06": 13.8, "PBEsol": 12.7}], "agreement": {"margin": 1.0, "all methods": {"on_each_member's_sign": {"agree": 2, "disagree": 0}, "on_each_pair's_order": {"agree": 1, "disagree": 0}}, "HSE06 against r²SCAN": {"on_each_member's_sign": {"agree": 2, "disagree": 0}, "on_each_pair's_order": {"agree": 1, "disagree": 0}, "mean_difference": -0.5, "mean_absolute_difference_as_percent_of_the_mean_size": 4.5, "mean_absolute_difference_in_changes_between_members_as_percent_of_their_mean_size": 3.1}, "PBEsol against r²SCAN": {"on_each_member's_sign": {"agree": 2, "disagree": 0}, "on_each_pair's_order": {"agree": 1, "disagree": 0}, "mean_difference": -1.05, "mean_absolute_difference_as_percent_of_the_mean_size": 9.4, "mean_absolute_difference_in_changes_between_members_as_percent_of_their_mean_size": 20.3}}}]}